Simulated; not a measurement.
{"formula": "MgRu5Ga6", "space_group": "Immm", "property": "Mössbauer parameters", "of": {"nucleus": "99Ru"}, "method": {"name": "r²SCAN", "program": "dft", "known_error": "In our tests its isomer shifts missed 11 measured ones by 0.06 mm/s on average, of a range of 1.9."}, "notes": ["The parameters are for atoms at rest. Velocities are for the γ ray of 89.4 keV. The coupling is eQVzz, for the excited level's tabulated quadrupole moment Q of +231 mb (Stone, IAEA, INDC(NDS)-0833, 2021). A site's number counts its element's sites in the structure's order.", "The isomer shift is against Ru metal, from the density at the nucleus by a straight line that is fitted to the measured shifts of 11 sites. Four of those are complex ions, which we calculated in salts of our own choice. We haven't compared this nucleus's calculated couplings with measured ones."], "structure": {"cell": {"a": 4.267, "b": 6.152, "c": 12.691}, "sites": [["Mg", "2a", 0, 0, 0], ["Ru", "2d", 0.5, 0, 0.5], ["Ru", "4i", 0, 0, 0.3302], ["Ru", "4j", 0.5, 0, 0.1492], ["Ga", "4h", 0, 0.2217, 0.5], ["Ga", "8l", 0, 0.2646, 0.1753]], "relaxed_in": "r²SCAN", "starting_structure": "a calculated one from the Alexandria database"}, "values": {"sites": {"Ru1": {"isomer_shift_mm_per_s": -0.54, "quadrupole_coupling_mm_per_s": 0.29, "Vzz_1e21_V_per_m2": 3.76, "asymmetry": 0.69, "Vzz_axis": "along b"}, "Ru2": {"isomer_shift_mm_per_s": -0.65, "quadrupole_coupling_mm_per_s": 0.08, "Vzz_1e21_V_per_m2": 1.07, "asymmetry": 0.15, "Vzz_axis": "along a"}, "Ru3": {"isomer_shift_mm_per_s": -0.68, "quadrupole_coupling_mm_per_s": -0.13, "Vzz_1e21_V_per_m2": -1.73, "asymmetry": 0.05, "Vzz_axis": "along a"}}, "mean_isomer_shift_mm_per_s": -0.64}, "ground_state": {"method": "r²SCAN", "program": "dft", "energy_above_hull_meV_per_atom": 0, "magnetic_order": "none"}, "notes_on_the_results": {"notes": ["At Ru2, a coarser mesh of k-points changes the quadrupole coupling by 0.01 mm/s.", "At Ru3, a coarser mesh of k-points changes the quadrupole coupling by 0.01 mm/s.", "By Löwdin's projections, Ru1's d orbitals hold 7.66 electrons, and dxy + dx²−y² − (dxz + dyz)/2 − dz² is −0.30, with z along the axis of Vzz; Ru2's d orbitals hold 7.58 electrons, and dxy + dx²−y² − (dxz + dyz)/2 − dz² is 0.00, with z along the axis of Vzz; Ru3's d orbitals hold 7.65 electrons, and dxy + dx²−y² − (dxz + dyz)/2 − dz² is −0.15, with z along the axis of Vzz. These counts move charge from anions to cations, so they compare only between sites with like neighbours, and to about 0.03 electron. A positive imbalance makes Vzz more positive, but uneven p orbitals, which aren't counted, often outweigh it."]}, "run_times": {"this_property": ["r²SCAN single point with electric field gradients (12 atoms, 1,125 k-points): 16 s on 16 vCPUs (AMD EPYC).", "r²SCAN single point with electric field gradients (12 atoms, 540 k-points): 34 s on 4 vCPUs (AMD EPYC).", "r²SCAN single point (12 atoms, 540 k-points): 53 s on 4 vCPUs (AMD EPYC).", "Together these used 10 vCPU-minutes."]}}